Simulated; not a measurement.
{"formula": "Sc3Zr2Ag3", "space_group": "Immm", "property": "electric field gradients and quadrupole couplings", "method": {"name": "r²SCAN", "program": "dft", "known_error": "In our tests on 74 crystals, 83 quadrupole couplings of various elements lay typically 10% from the measured ones, and within 25% four times in five, though small ones can be far off."}, "notes": ["The gradients are for atoms at rest. Vzz is the tensor's principal value of largest size. A coupling is the size of eQVzz/h, for the isotope's tabulated quadrupole moment Q (Stone, IAEA, INDC(NDS)-0833, 2021). A site's number counts its element's sites in the structure's order."], "caution": "Some of these results are doubtful; see the notes after them.", "structure": {"cell": {"a": 3.348, "b": 4.89, "c": 20.403}, "sites": [["Sc", "2a", 0, 0, 0], ["Sc", "4j", 0.5, 0, 0.375], ["Zr", "4i", 0, 0, 0.2354], ["Ag", "2c", 0.5, 0.5, 0], ["Ag", "4j", 0.5, 0, 0.1158]], "relaxed_in": "r²SCAN", "starting_structure": "a calculated one from the Alexandria database"}, "values": {"sites": {"Sc1": {"Vzz_1e21_V_per_m2": 0.82, "asymmetry": 0.69, "Vzz_axis": "along b", "isotope": "45Sc", "quadrupole_coupling_size_MHz": 4.39, "highest_NQR_line_MHz": 0.892}, "Sc2": {"Vzz_1e21_V_per_m2": -1.45, "asymmetry": 0.26, "Vzz_axis": "along c", "isotope": "45Sc", "quadrupole_coupling_size_MHz": 7.72, "highest_NQR_line_MHz": 1.64}, "Zr": {"Vzz_1e21_V_per_m2": 8.61, "asymmetry": 0.2, "isotope": "91Zr", "quadrupole_coupling_size_MHz": 36.6, "highest_NQR_line_MHz": 10.9}, "Ag1": {"Vzz_1e21_V_per_m2": -1.93, "asymmetry": 0.5}, "Ag2": {"Vzz_1e21_V_per_m2": -1.54, "asymmetry": 0.24}}}, "ground_state": {"method": "r²SCAN", "program": "dft", "energy_above_hull_meV_per_atom": 52, "magnetic_order": "none"}, "notes_on_the_results": {"notes": ["At Zr, Ag1 and Ag2, a coarser mesh of k-points may change the gradient by up to a quarter, or by 0.04 × 10²¹ V/m² where it is small."]}, "run_times": {"this_property": ["r²SCAN single point with electric field gradients, 2 runs (8 atoms): 19 s (1,280 k-points) and 22 s (2,304 k-points) on 16 vCPUs (AMD EPYC)."]}}